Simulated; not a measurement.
{"material": "amorphous Si₆₀Ca₄₀ oxynitride with 41% N", "family": "silicate glasses and oxynitrides", "design": {"base": "Si", "second": "Ca", "second_percent": 40, "third": null, "third_percent": 0, "fourth": null, "fourth_percent": 0, "nitrogen": 41}, "nominal_atomic_percent": {"Ca": 17.18, "N": 23.39, "O": 33.65, "Si": 25.78}, "method": "One cell of this glass, which learned potentials quenched from the melt and DFT then relaxed. One cell's values scatter about the glass's. Springs kept the hot anions from pairing. So fast a quench leaves more disorder than a real glass has, and the composition may really crystallise or unmix. VASP then calculated the cells in r²SCAN+rVV10 at one k-point, without spin. A cell counts as relaxed if no force is over 0.15 eV/Å. A learned potential proposes how the ions follow a strain or a field, and directions in which it slides are pinned. That can leave one cell's modulus a fifth too high. The moduli are Voigt's averages, an upper bound. Neighbours are counted within 1.32 times the cation's usual distance to its three nearest anions, and their means are over the cations. The mean bond length averages each kind of bond's median. The formation energy is from the elements' crystals and molecules, whose runs had their own cutoff and k-meshes, with no correction. The electrons' responses are plain r²SCAN's. The spectrum is of independent electrons on a finer mesh, with the empty bands raised by HSE06's shift. Tauc's line is fitted where α is 30,000 to 200,000 per cm, and no gap is given where it ends well below the cells' lowest transitions. The index is at 633 nm, from ε∞ in a finite field, with that spectrum's dispersion.", "check_against_measurements": {"summary": "Against measurements on dense films and bulk glasses of oxides and oxynitrides, this method's mean error, and its root-mean-square error in a change, were: density 1% low and 5% (45 cases); Young's modulus 18% low and 21% (29 cases); index 1% high and 3% (34 cases); dielectric constant κ 3% low and 37% (76 cases); Tauc gap 13% low and 23% (31 cases, and 1 with no value). Over amorphous materials of all sorts, they were 1% high and 2% for 50 bond lengths, and 1% high and 13% for 53 coordination numbers. No formation energy or thermal conductivity was compared.", "properties": {"density": {"bar": "met", "least_change_taken_as_resolved": "12%"}, "Young's modulus": {"bar": "missed, with an error in a change of 21% (23% among films), against a bar of 11% and 64% for predicting no change", "least_change_taken_as_resolved": "26%"}, "refractive index": {"bar": "missed, with an error in a change of 4.1% among films, against a bar of 3.5% and 19% for predicting no change", "least_change_taken_as_resolved": "7%"}, "dielectric constant κ": {"bar": "missed, with an error in a change of 37% (45% among films), against a bar of 15% and 90% for predicting no change", "least_change_taken_as_resolved": "57%"}, "Tauc gap": {"bar": "missed, with an error in a change of 23%, against a bar of 9% and 39% for predicting no change", "least_change_taken_as_resolved": "26%"}, "mean bond length": {"bar": "missed, with an error in a change of 2.7% among films, against a bar of 2% and 22% for predicting no change", "least_change_taken_as_resolved": "4%"}, "mean coordination number": {"bar": "missed, with an error in a change of 13% (15% among films), against a bar of 10% and 69% for predicting no change", "least_change_taken_as_resolved": "17%"}}}, "atoms_in_the_cell": {"Ca": 18, "N": 24, "O": 34, "Si": 26}, "density_g_per_cm3": 2.87, "youngs_modulus_gpa": 99.142, "mean_coordination": 4.795, "mean_bond_length_angstrom": 2.065, "formation_energy_ev_per_atom": -2.349, "static_dielectric_constant": 10.803, "refractive_index": 1.808, "tauc_gap_ev": 4.915, "bulk_modulus_gpa": 81.251, "shear_modulus_gpa": 38.231, "electronic_dielectric_constant": 3.187, "hse06_gap_between_levels_at_gamma_ev": 3.773, "failures": [], "structure_from_the_learned_potential": {"cubic_cell_side_angstrom": 11.068, "positions_angstrom": {"Ca": [[5.257, 2.757, 10.245], [9.059, 10.052, 4.316], [1.039, 6.607, 2.529], [6.811, 3.769, 2.157], [4.465, 10.893, 8.035], [1.508, 2.701, 3.605], [0.199, 5.957, 6.673], [0.194, 9.516, 1.373], [10.285, 6.713, 10.435], [7.153, 6.814, 4.913], [9.544, 4.429, 4.37], [9.549, 3.311, 10.652], [1.48, 0.782, 9.053], [5.936, 9.317, 10.713], [5.895, 9.572, 3.099], [7.395, 4.503, 7.818], [3.322, 7.992, 6.056], [10.889, 2.34, 6.521]], "N": [[6.163, 7.143, 9.73], [8.56, 8.93, 6.213], [3.509, 9.275, 10.05], [8.307, 0.097, 7.946], [0.78, 4.533, 4.785], [9.541, 0.084, 2.216], [5.62, 5.064, 0.375], [4.587, 7.022, 7.738], [7.358, 6.753, 7.322], [2.73, 5.172, 6.898], [0.941, 8.167, 6.469], [6.198, 9.392, 7.796], [1.709, 11.005, 0.307], [4.75, 1.399, 6.287], [2.873, 6.283, 4.316], [5.613, 4.79, 6.157], [9.301, 10.175, 10.611], [3.468, 3.49, 4.888], [10.016, 7.4, 8.203], [2.344, 2.455, 7.463], [6.975, 10.989, 5.328], [3.484, 6.593, 10.467], [10.09, 1.487, 9.062], [4.418, 10.569, 1.289]], "O": [[10.192, 2.154, 4.049], [0.314, 4.134, 7.902], [10.954, 10.022, 8.459], [9.285, 6.254, 5.768], [2.355, 9.618, 4.737], [5.134, 7.703, 4.263], [8.219, 5.654, 2.984], [0.269, 10.58, 5.433], [6.211, 2.731, 4.409], [8.919, 2.779, 1.763], [0.162, 8.503, 3.645], [8.23, 5.274, 10.394], [1.728, 2.562, 10.904], [2.932, 1.673, 2.083], [7.113, 10.308, 1.265], [3.925, 0.837, 9.989], [7.475, 2.567, 9.25], [5.022, 0.647, 3.587], [9.936, 7.262, 1.586], [1.505, 7.862, 0.643], [2.38, 4.431, 9.462], [4.901, 4.79, 8.738], [2.177, 1.262, 5.164], [2.423, 10.627, 7.203], [5.424, 2.174, 1.372], [8.728, 2.815, 6.966], [2.836, 4.649, 1.037], [7.36, 7.196, 0.968], [1.325, 7.844, 9.16], [0.363, 1.914, 1.82], [0.3, 4.806, 0.143], [7.967, 8.287, 3.237], [4.123, 6.787, 1.986], [5.276, 5.049, 3.549]], "Si": [[6.233, 7.73, 8.017], [1.897, 10.854, 5.732], [2.458, 8.001, 10.38], [5.82, 1.111, 5.013], [4.45, 5.36, 7.189], [8.605, 10.645, 0.945], [3.3, 2.189, 6.095], [5.145, 3.937, 4.816], [0.261, 8.453, 8.025], [1.697, 1.422, 1.005], [6.916, 6.092, 10.897], [1.751, 4.203, 10.924], [4.69, 6.371, 9.351], [4.348, 6.472, 3.57], [9.632, 10.858, 9.08], [8.857, 7.436, 6.949], [8.45, 7.108, 2.23], [9.892, 1.713, 2.51], [7.466, 10.113, 6.799], [8.538, 1.795, 8.241], [3.385, 10.655, 11.011], [1.922, 3.997, 7.959], [4.526, 1.004, 2.033], [4.09, 5.727, 0.746], [2.386, 4.898, 5.154], [0.754, 8.98, 5.034]]}}, "structure_relaxed_by_dft": {"cubic_cell_side_angstrom": 11.05, "positions_angstrom": {"Ca": [[5.247, 2.757, 10.222], [9.053, 10.038, 4.31], [1.031, 6.577, 2.506], [6.795, 3.759, 2.147], [4.465, 10.882, 8.03], [1.503, 2.715, 3.586], [0.198, 5.937, 6.684], [0.201, 9.497, 1.385], [10.292, 6.724, 10.424], [7.137, 6.802, 4.908], [9.506, 4.412, 4.369], [9.546, 3.323, 10.632], [1.478, 0.78, 9.035], [5.921, 9.283, 10.726], [5.893, 9.562, 3.106], [7.382, 4.494, 7.801], [3.335, 7.999, 6.057], [10.884, 2.365, 6.5]], "N": [[6.158, 7.141, 9.716], [8.546, 8.905, 6.192], [3.509, 9.261, 10.014], [8.303, 0.094, 7.92], [0.76, 4.506, 4.82], [9.525, 0.074, 2.21], [5.61, 5.075, 0.373], [4.581, 7.002, 7.73], [7.34, 6.74, 7.311], [2.721, 5.155, 6.894], [0.954, 8.141, 6.451], [6.185, 9.377, 7.765], [1.704, 10.975, 0.296], [4.742, 1.4, 6.268], [2.848, 6.276, 4.312], [5.603, 4.797, 6.131], [9.297, 10.126, 10.584], [3.457, 3.488, 4.875], [10.001, 7.393, 8.189], [2.326, 2.449, 7.445], [6.965, 10.965, 5.31], [3.477, 6.579, 10.453], [10.071, 1.48, 9.056], [4.409, 10.547, 1.282]], "O": [[10.173, 2.15, 4.046], [0.311, 4.131, 7.938], [10.95, 10.01, 8.429], [9.266, 6.222, 5.773], [2.356, 9.591, 4.706], [5.12, 7.697, 4.277], [8.184, 5.65, 2.986], [0.266, 10.546, 5.403], [6.204, 2.736, 4.392], [8.896, 2.769, 1.753], [0.161, 8.467, 3.627], [8.225, 5.282, 10.384], [1.717, 2.557, 10.895], [2.921, 1.659, 2.087], [7.1, 10.294, 1.262], [3.918, 0.845, 9.976], [7.456, 2.561, 9.229], [5.013, 0.646, 3.582], [9.914, 7.247, 1.588], [1.489, 7.849, 0.623], [2.402, 4.412, 9.465], [4.909, 4.765, 8.721], [2.167, 1.266, 5.14], [2.433, 10.607, 7.172], [5.412, 2.171, 1.368], [8.727, 2.818, 6.955], [2.833, 4.647, 1.066], [7.337, 7.209, 0.975], [1.335, 7.825, 9.126], [0.357, 1.905, 1.824], [0.309, 4.814, 0.165], [7.954, 8.285, 3.242], [4.111, 6.808, 1.985], [5.251, 5.051, 3.529]], "Si": [[6.218, 7.719, 8.004], [1.896, 10.835, 5.699], [2.46, 7.986, 10.349], [5.818, 1.117, 4.999], [4.443, 5.348, 7.177], [8.593, 10.623, 0.928], [3.29, 2.187, 6.08], [5.129, 3.939, 4.794], [0.267, 8.438, 8.0], [1.686, 1.406, 1.004], [6.905, 6.099, 10.882], [1.757, 4.195, 10.924], [4.691, 6.348, 9.344], [4.323, 6.477, 3.569], [9.62, 10.832, 9.063], [8.837, 7.421, 6.947], [8.429, 7.102, 2.233], [9.87, 1.701, 2.507], [7.459, 10.09, 6.781], [8.531, 1.786, 8.226], [3.38, 10.63, 10.985], [1.925, 3.989, 7.965], [4.512, 1.001, 2.031], [4.083, 5.731, 0.757], [2.372, 4.892, 5.154], [0.757, 8.942, 5.014]]}}, "run_times": ["melt and quench on the learned potential PET-MAD-S 1.6 (with VASP's single points, to correct its pressure), 6 runs (102 to 103 atoms): 4,153 to 19,185 s each on 4 vCPUs (AMD EPYC, Intel Xeon).", "r²SCAN+rVV10 relaxation in VASP, 6 runs (102 to 103 atoms): 255 to 511 s each on 16 vCPUs (AMD EPYC, Intel Xeon).", "r²SCAN response to a field in VASP, 4 runs (102 to 103 atoms): 1,104 to 1,558 s each on 16 vCPUs (AMD EPYC, Intel Xeon).", "r²SCAN+rVV10 force constants in VASP, 4 runs (102 to 103 atoms): 456 to 734 s each on 16 vCPUs (AMD EPYC, Intel Xeon).", "r²SCAN+rVV10 elastic constants in VASP, 6 runs (102 to 103 atoms): 678 to 1,160 s each on 16 vCPUs (AMD EPYC, Intel Xeon).", "HSE06 levels in VASP, 4 runs (102 to 103 atoms): 168 to 274 s each on 16 vCPUs (AMD EPYC).", "r²SCAN optical spectrum in VASP, 4 runs (102 to 103 atoms): 531 to 873 s each on 16 vCPUs (AMD EPYC, Intel Xeon)."]}